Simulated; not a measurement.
{"formula": "RbHg2InBr8", "space_group": "P-1", "property": "relaxed structure and formation energy", "method": {"name": "r²SCAN+rVV10", "program": "dft"}, "notes": ["The values with spin–orbit coupling rest on a further run, with no atom moved. All the others leave it out.", "The hull is built from a list of measured and predicted phases of these elements, in the same method. Most of those were relaxed by a learned potential and then loosely by DFT, which in a few left the potential's cell as it was.", "A label such as Br1 counts that element's sites, in the structure's order.", "The formation energy is relative to bcc Rb, solid Hg, fcc In and solid Br₂.", "Our list of phases has no other structure of this formula, so none was compared.", "The gap of a halide in r²SCAN+rVV10 is typically 25 to 35% too narrow, by our tests."], "caution": "Some of these results are doubtful; see the notes after them.", "values": {"formation_energy_eV_per_atom": -0.916, "energy_above_hull_meV_per_atom": 39, "cohesive_energy_eV_per_atom": 2.32, "band_gap_eV": 2.25, "gap_is_direct": false, "least_direct_gap_eV": 2.39, "density_g_per_cm3": 5.18, "volume_Å3_per_atom": 33.16, "magnetic_order": "none", "formation_energy_with_spin_orbit_eV_per_atom": -0.912, "band_gap_with_spin_orbit_eV": 2.22, "least_direct_gap_with_spin_orbit_eV": 2.36, "dimensions_of_bonding": 3, "is_polar": false, "nearest_neighbours_Å": {"Hg–Br": 2.55, "In–Br": 2.61, "Rb–Br": 3.38}, "neighbours": {"Rb": "8 Br at 3.38 to 4.03 Å [2 more Br at 4.39 Å]", "Hg": "5 Br at 2.55 to 3.11 Å", "In": "6 Br (2 at 2.61, 2 at 2.72 and 2 at 2.75 Å) [InBr₆ octahedron]", "Br1 and Br2": "1 In at 2.61 to 2.75 Å, 1 Hg at 2.81 to 3.11 Å and 1 Rb at 3.38 to 3.61 Å", "Br3": "1 Hg at 2.58 Å and 1 In at 2.72 Å (Hg–Br–In 93°)", "Br4": "2 Hg at 2.55 and 3.03 Å (95° apart) and 2 Rb at 3.51 and 4.03 Å"}, "shortest_distances_of_other_pairs_Å": {"Hg–In": 3.83}, "lowest_mixture_of_other_formulas": [{"formula": "HgBr2", "space_group": "Cmc2_1", "share_of_atoms": 0.5, "formation_energy_eV_per_atom": -0.542, "structure_is_from": "the Materials Project"}, {"formula": "Rb3In2Br9", "space_group": "P6_3/mmc", "share_of_atoms": 0.389, "formation_energy_eV_per_atom": -1.471, "structure_is_from": "Alexandria"}, {"formula": "InBr3", "space_group": "C2/m", "share_of_atoms": 0.111, "formation_energy_eV_per_atom": -1.007, "structure_is_from": "the Materials Project"}], "energy_above_that_mixture_meV_per_atom": 39}, "structure": {"cell": {"a": 6.682, "b": 7.017, "c": 9.554, "alpha": 115, "beta": 93.51, "gamma": 98.33}, "sites": [["Rb", "1a", 0, 0, 0], ["Hg", "2i", 0.4957, 0.2468, 0.7862], ["In", "1b", 0, 0, 0.5], ["Br", "2i", 0.08, 0.7014, 0.2207], ["Br", "2i", 0.1769, 0.8217, 0.6516], ["Br", "2i", 0.3616, 0.2586, 0.5317], ["Br", "2i", 0.5036, 0.2769, 0.062]], "relaxed_in": "r²SCAN+rVV10", "before_relaxation": {"source": "a calculated one from the Alexandria database", "space_group": "P-1", "cell": {"a": 6.9, "b": 7.828, "c": 9.783, "alpha": 113.48, "beta": 93.6, "gamma": 94.61}, "sites": [["Rb", "1a", 0, 0, 0], ["Hg", "2i", 0.4589, 0.2657, 0.7914], ["In", "1b", 0, 0, 0.5], ["Br", "2i", 0.1458, 0.7782, 0.2363], ["Br", "2i", 0.2227, 0.8716, 0.6588], ["Br", "2i", 0.2905, 0.2958, 0.5579], ["Br", "2i", 0.4504, 0.2895, 0.0618]]}}, "notes_on_the_results": {"notes": ["DFT reaches this structure both by itself and after a learned potential has taken the relaxation's first steps. No distortion of lower symmetry was looked for, except any that an order of spins or orbitals brings, so the crystal may be unstable against one.", "The crystal's relaxation moved far from the starting structure.", "Through its 5 Br, Hg shares edges with 1 Hg and 1 In, and a corner with 1 In. Through its 6 Br, In shares edges with 2 Hg, and corners with 2 Hg. That count leaves out Rb.", "The strongest bonds, judged by their lengths, form a three-dimensional network, which would be layers without the Hg–Br bonds of 3.03 Å or more.", "No moments survive from a start with parallel spins.", "The band gap is indirect, from the zone-boundary point k = (0, 0, 0.5) to Γ. The least direct gap lies at Γ. Here k is in the reciprocal axes of the conventional cell."], "on_the_method": {"known_error": "On compounds with a large volume per atom in our tests, it missed measured formation enthalpies by 0.06 eV per atom and volumes by 1.7% on average. Its competing phases and elements may have used any of our builds. Put on one zero, their energies agreed within 0.13 meV per atom in nine of ten, but about one magnetic run in fifty ended in another state."}}, "run_times": {"relaxation_and_ground_state": ["The learned potential PET-MAD, first guess at the structure, which DFT may not use (12 atoms): 11 s on 4 vCPUs (AMD EPYC).", "r²SCAN+rVV10 single point, 2 runs (12 atoms, 24 k-points, spin-polarised): 10 s each on 16 vCPUs (Intel Xeon).", "r²SCAN+rVV10 single point (12 atoms, 18 k-points): 12 s on 4 vCPUs (Intel Xeon).", "r²SCAN+rVV10 relaxation, 4 runs (12 atoms): from 4 s (18 k-points, 2 steps) to 17 s (18 k-points, 9 steps) on 16 vCPUs (Intel Xeon), summing to 50 s.", "r²SCAN+rVV10 single point with band energies, 2 runs (12 atoms, 32 k-points): 6 s (bands at 14 k-points) and 14 s (bands at 104 k-points) on 16 vCPUs (Intel Xeon).", "r²SCAN+rVV10+SOC single point with band energies (12 atoms, 18 k-points, bands at 12 k-points): 12 s on 16 vCPUs (Intel Xeon).", "Together these used 29 vCPU-minutes."]}}